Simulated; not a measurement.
{"formula": "Zr2(AsO4)2(SO4)", "space_group": "Cc", "property": "second-order optical susceptibility", "method": {"name": "r²SCAN perturbation theory to third order, for the electrons at low frequency with the ions held", "program": "The DFT code, with our own scripts for the figures over directions", "known_error": "In our tests on 17 crystals with gaps over 1.5 eV in r²SCAN, a main entry was typically 15% from the one measured with infrared light and at worst 3 times it, in NaNO₂, and small entries were far rougher."}, "notes": ["The response has local fields but no excitons, and keeps r²SCAN's own gap, which is about 5.2 eV on its k-mesh, though a mesh can miss the band edges.", "d is half of χ⁽²⁾, in Voigt's notation with x along a, y along b and z normal to both. Symmetry, and Kleinman's at low frequency, gives the entries that aren't listed, and all change sign in the inverted crystal.", "A powder's d is Kurtz and Perry's root mean square over orientations, which ignores phase matching. The largest d is a size, without its sign.", "Miller's ratio is the powder's d over the cube of the mean linear susceptibility.", "A direction in square brackets is a lattice vector's.", "The remaining notes are on the crystal's structure and ground state.", "The gap in r²SCAN is typically 20 to 30% too narrow, by our tests."], "values": {"powder_d_pm_per_V": 0.22, "largest_d_with_pump_and_harmonic_polarised_alike_pm_per_V": 0.54, "light_polarised_for_that_d": "along [101]", "d_pm_per_V": {"d11": -0.26, "d31": -0.24, "d13": -0.12, "d33": -0.12, "d32": 0.06, "d12": 0.05}, "refractive_indices_for_light_polarised": {"at θ = 16° from z and φ = 0° from x": 1.669, "along b": 1.7, "at θ = 74° from z and φ = 180° from x": 1.701}, "miller_ratio_pm_per_V": 0.035}, "structure": {"cell": {"a": 15.837, "b": 9.092, "c": 9.525, "beta": 124.76}, "sites": [["Zr", "4a", 0, 0.2485, 0], ["Zr", "4a", 0.2227, 0.2493, 0.6481], ["As", "4a", 0.1065, 0.032, 0.8182], ["As", "4a", 0.253, 0.3945, 0.3323], ["S", "4a", 0.4692, 0.1085, 0.8229], ["O", "4a", 0.0233, 0.0709, 0.1476], ["O", "4a", 0.0377, 0.1417, 0.8588], ["O", "4a", 0.0625, 0.3224, 0.4693], ["O", "4a", 0.1433, 0.3247, 0.1662], ["O", "4a", 0.1772, 0.1351, 0.7772], ["O", "4a", 0.1857, 0.0751, 0.486], ["O", "4a", 0.2591, 0.3742, 0.5121], ["O", "4a", 0.2568, 0.4256, 0.8017], ["O", "4a", 0.3484, 0.3028, 0.3446], ["O", "4a", 0.3789, 0.1775, 0.8056], ["O", "4a", 0.4684, 0.0496, 0.3555], ["O", "4a", 0.4634, 0.1274, 0.6647]], "relaxed_in": "r²SCAN", "starting_structure": "a guess, made by putting other elements into another crystal's structure, and relaxing or resizing it with learned potentials"}, "ground_state": {"method": "r²SCAN", "program": "dft", "energy_above_hull_meV_per_atom": 0, "magnetic_order": "none"}, "run_times": {"this_property": ["r²SCAN DFPT Raman tensors and χ⁽²⁾ with their ground state (34 atoms, 2×2×2 k-mesh, further k-points of its own for the field's response): 95 s on 16 vCPUs (AMD EPYC)."]}}